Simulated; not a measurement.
{"material": "amorphous SiO₂/largely crystalline HfO₂ with an oxide layer of 75% P and 25% Pr", "family": "dipole layers between amorphous silica and largely crystalline hafnia", "design": {"dopant": "P", "codopant": "Pr", "share": 25}, "added_cations_1e14_per_cm2": {"P": 5.44, "Pr": 1.81}, "method": "Learned potentials made this structure. NEP89 quenched the two films, and PET-MAD relaxed them, and then, with every mass set to 25 u, melted the middle of the stack at 5000 K, held it at 3200 K for 4.5 ps, cooled it to 1400 K in 9 ps and then to 100 K, and relaxed it. r²SCAN in our DFT code at 500 eV (PAW, Γ point, dipole correction) then relaxed it for up to 12 steps, towards 0.12 eV/Å. Atoms tagged 0 stayed where the potentials put them, and those tagged 2 moved as one body. The undoped stacks' and crystalline oxides' values were calculated beforehand in our DFT code, with the same PAW files. A threshold shift is the vacuum step of a blank, which is the same stack with a layer of HfO₂, less this stack's. The learned potential is poor for open 4f shells, so it melted La in place of Pr, and only the DFT relaxation tells the two apart. There Pr is trivalent, with its 4f electrons held in the core, so their levels are left out of the gap. In trials with P alone, no chain of bonds joined the silica to the hafnia in 3 of 16 cells. The shift of such a cell is that of two separate faces with the oxide between them, and not of a bonded gate stack.", "check_against_measurements": "This method missed its check: for six elements, differences between mean shifts were 0.32 V off, where 0.25 was allowed and predicting no change gives 0.44. That supports a large change's direction, and not its size. The other quantities are unchecked. No measured shift was compared for P. No measured shift was compared for Pr.", "limits": "There is no silicon channel, gate metal or fixed charge, and the layer was put at the interface by hand. The potentials have no explicit long-range electrostatics. PET-MAD's energies favour large dipoles more than r²SCAN's do, so it probably exaggerates differences between layers. The slab's free faces can set its gap. The melt's height is fixed by an assumed volume for each oxide, which the added thickness mostly repeats.", "note": "This is one small glass. Its step scatters from glass to glass by 0.6 to 1.2 V, depending on the layer, so only the mean of many is a prediction. A state's shares are as our DFT code divides it among the atoms, and another division would give other shares.", "caution": "Some of these results are doubtful; see the notes after them.", "zero_of_the_shifts": "The blank only adds HfO₂ to HfO₂, which should shift nothing, yet its vacuum step lies 0.26 ± 0.05 V from that of the stack with no layer, for an unknown cause. So the zero of these shifts is unsure by about that much, and those from the blank were mostly more negative than the measured ones.", "threshold_shift_of_all_cells_V": {"mean": -0.481, "standard_error": 0.098, "cells": 127, "mean_from_the_stack_with_no_layer": -0.208}, "r2SCAN": {"vacuum_step_hafnia_less_silica_eV": -1.565, "slab_gap_eV": 4.25, "highest_filled_state_shares": {"O": 0.95, "Si": 0.0, "Hf": 0.0, "P": 0.02, "Pr": 0.03}, "lowest_empty_state_shares": {"O": 0.38, "Si": 0.0, "Hf": 0.62, "P": 0.0, "Pr": 0.0}, "threshold_shift_V": -0.115, "largest_force_left_eV_per_angstrom": 0.106, "dopants": {"P": {"effective_coordination_number": 3.9, "oxygen_bond_angstrom": 1.537, "share_of_its_oxygens_on_Si": 0.17, "share_of_its_oxygens_on_Hf": 0.48}, "Pr": {"effective_coordination_number": 4.57, "oxygen_bond_angstrom": 2.378, "share_of_its_oxygens_on_Si": 0.2, "share_of_its_oxygens_on_Hf": 0.1}}, "Si_O_Si_bridges": 44, "oxygens_on_one_Si": 8, "O_O_bonds": 0}, "structure_from_the_learned_potentials": {"cell_angstrom": [10.5, 10.5, 30.0], "elements": "O O Si O O Si O Si Si O O O Si O O O O O O O O O O Si O O O O O Si Si O Si Si O O O O Si O O O O Si Si O Si Si Si O O Si Si O Si O O O Si O O O Si O Si O O Si O O O Si O O Hf O O O Hf O Hf O O O O O O Hf O O Hf O O O O O Hf O Hf O Hf O Hf O Hf Hf O Hf Hf Hf O Hf O O Hf O O Hf O Hf O Hf O O O O O O O O Hf Hf O Hf O O O O Hf O Hf O O O O O P O O O O O O O O O O P O O O P O P O O P P Pr Pr", "tags": "10111001000001111011110001100110010111100010001010000010110100100001101012122121121112211211112112221122221222212121212211221221111211122221121211111111111111111111111111", "positions_angstrom": [[6.384, 6.965, 10.833], [4.267, 9.809, 8.634], [2.427, 1.329, 11.651], [2.117, 5.152, 11.767], [0.953, 1.992, 11.584], [1.011, 0.326, 6.587], [6.202, 9.382, 6.714], [7.689, 0.152, 11.912], [4.406, 6.244, 7.056], [1.91, 1.123, 5.485], [3.037, 5.492, 7.446], [6.726, 3.792, 5.026], [10.164, 8.204, 6.474], [1.163, 6.541, 9.751], [0.762, 3.278, 15.283], [2.564, 10.381, 12.392], [8.889, 3.17, 11.197], [7.624, 4.59, 7.444], [2.147, 9.171, 10.149], [4.372, 8.588, 11.397], [2.926, 1.122, 10.105], [9.263, 0.652, 11.972], [8.337, 10.475, 7.704], [10.288, 6.881, 9.016], [7.386, 8.302, 8.753], [2.129, 4.149, 9.268], [7.737, 9.202, 11.184], [5.408, 3.419, 7.308], [9.9, 5.67, 8.01], [2.794, 8.952, 11.626], [4.801, 7.012, 11.225], [10.489, 1.35, 7.292], [3.357, 1.663, 6.012], [2.317, 5.501, 10.187], [8.288, 2.269, 6.373], [3.358, 1.597, 15.102], [3.766, 6.296, 10.142], [2.782, 3.499, 17.002], [7.658, 7.871, 10.277], [9.252, 4.658, 5.522], [2.946, 2.609, 7.293], [0.332, 9.541, 5.861], [4.332, 6.286, 12.632], [2.288, 4.052, 7.622], [7.985, 3.82, 6.054], [8.599, 2.178, 9.008], [7.687, 2.613, 10.245], [4.647, 9.438, 7.093], [2.798, 10.269, 9.158], [0.233, 6.815, 5.839], [1.908, 10.267, 7.811], [6.268, 4.406, 8.297], [8.918, 1.454, 7.611], [4.84, 5.424, 5.69], [2.858, 1.949, 16.716], [10.433, 8.205, 8.088], [2.111, 7.732, 12.39], [6.592, 3.732, 9.747], [7.622, 9.087, 7.368], [9.09, 7.075, 10.149], [4.16, 0.255, 6.24], [5.475, 5.844, 8.264], [9.888, 2.132, 11.961], [4.175, 7.852, 6.846], [10.364, 5.351, 6.478], [8.543, 8.26, 6.315], [1.026, 4.237, 6.62], [2.675, 6.258, 12.858], [3.491, 4.042, 14.471], [4.233, 2.712, 5.096], [6.983, 1.33, 10.956], [5.255, 3.833, 5.711], [7.071, 6.766, 14.541], [6.695, 0.713, 24.914], [1.212, 2.478, 20.805], [6.698, 4.212, 24.923], [1.443, 0.711, 24.914], [0.394, 0.593, 21.253], [2.739, 9.453, 24.545], [8.693, 3.046, 15.579], [1.544, 8.227, 17.694], [9.465, 2.461, 23.154], [8.1, 6.938, 20.167], [10.244, 1.038, 15.015], [8.121, 2.332, 18.814], [9.136, 7.713, 24.966], [6.743, 5.959, 22.962], [6.439, 5.957, 20.793], [2.239, 7.632, 19.654], [6.74, 9.463, 22.956], [9.74, 5.812, 20.684], [3.041, 2.29, 20.255], [5.223, 6.262, 16.042], [0.073, 7.605, 21.32], [6.744, 2.469, 22.96], [3.444, 8.775, 17.634], [1.864, 4.953, 15.887], [1.491, 5.957, 22.962], [2.742, 2.457, 24.548], [6.695, 7.714, 24.915], [6.844, 9.758, 20.852], [0.551, 9.636, 19.073], [7.991, 9.459, 24.54], [4.211, 9.455, 23.154], [0.077, 0.711, 23.44], [7.992, 2.459, 24.544], [8.129, 0.884, 20.934], [7.992, 5.96, 24.547], [2.74, 5.955, 24.549], [0.077, 7.71, 23.441], [3.885, 7.707, 24.972], [7.066, 2.703, 20.869], [3.89, 4.205, 24.974], [1.401, 1.208, 16.874], [5.326, 7.707, 23.444], [8.157, 9.407, 19.292], [4.214, 5.957, 23.161], [9.552, 0.614, 19.347], [1.443, 7.707, 24.917], [0.08, 4.21, 23.444], [3.876, 1.115, 17.62], [1.38, 9.135, 20.804], [9.136, 0.707, 24.965], [9.463, 9.461, 23.148], [3.249, 9.826, 20.402], [3.884, 0.702, 24.967], [1.494, 2.467, 22.961], [8.066, 4.485, 20.839], [0.292, 4.218, 21.331], [5.577, 4.174, 21.275], [7.545, 7.776, 18.252], [5.331, 4.209, 23.448], [5.79, 6.831, 18.976], [4.236, 0.917, 19.592], [5.567, 0.814, 21.312], [4.216, 2.46, 23.16], [1.49, 9.458, 22.958], [9.139, 4.208, 24.968], [5.325, 0.707, 23.442], [0.201, 2.188, 19.205], [4.198, 8.177, 19.319], [1.447, 4.21, 24.922], [1.975, 6.443, 17.141], [9.464, 5.96, 23.158], [5.582, 9.68, 19.271], [0.779, 9.448, 16.107], [3.915, 2.676, 14.049], [5.828, 2.252, 19.214], [5.427, 2.5, 14.102], [2.058, 6.082, 14.297], [8.063, 5.888, 17.385], [9.79, 2.85, 13.406], [9.756, 7.546, 17.672], [6.457, 3.577, 17.265], [10.273, 5.411, 16.248], [10.143, 5.375, 18.779], [6.675, 8.346, 16.508], [0.242, 0.334, 16.355], [9.555, 0.401, 17.276], [5.104, 8.44, 14.639], [7.031, 0.097, 13.358], [9.607, 5.997, 17.457], [3.368, 2.291, 12.627], [5.962, 7.424, 15.379], [5.568, 7.801, 21.311], [6.736, 1.068, 17.088], [6.827, 2.292, 17.957], [9.96, 2.637, 14.912], [5.762, 0.09, 15.167], [6.69, 4.55, 15.238]]}, "structure_after_r2SCAN": {"cell_angstrom": [10.5, 10.5, 30.0], "elements": "O O Si O O Si O Si Si O O O Si O O O O O O O O O O Si O O O O O Si Si O Si Si O O O O Si O O O O Si Si O Si Si Si O O Si Si O Si O O O Si O O O Si O Si O O Si O O O Si O O Hf O O O Hf O Hf O O O O O O Hf O O Hf O O O O O Hf O Hf O Hf O Hf O Hf Hf O Hf Hf Hf O Hf O O Hf O O Hf O Hf O Hf O O O O O O O O Hf Hf O Hf O O O O Hf O Hf O O O O O P O O O O O O O O O O P O O O P O P O O P P Pr Pr", "tags": "10111001000001111011110001100110010111100010001010000010110100100001101012122121121112211211112112221122221222212121212211221221111211122221121211111111111111111111111111", "positions_angstrom": [[6.372, 6.937, 10.816], [4.267, 9.809, 8.634], [2.47, 1.259, 11.71], [2.11, 5.091, 11.753], [1.038, 2.03, 11.768], [1.011, 0.326, 6.587], [6.202, 9.382, 6.714], [7.768, 0.126, 11.869], [4.406, 6.244, 7.056], [1.91, 1.123, 5.485], [3.037, 5.492, 7.446], [6.726, 3.792, 5.026], [10.164, 8.204, 6.474], [1.156, 6.524, 9.752], [0.938, 2.952, 15.073], [2.49, 10.286, 12.403], [8.96, 3.143, 11.225], [7.624, 4.59, 7.444], [2.15, 9.103, 10.132], [4.345, 8.54, 11.415], [2.891, 1.067, 10.14], [9.363, 0.563, 11.772], [8.337, 10.475, 7.704], [10.288, 6.881, 9.016], [7.386, 8.302, 8.753], [2.117, 4.131, 9.258], [7.703, 9.17, 11.174], [5.408, 3.419, 7.308], [9.9, 5.67, 8.01], [2.756, 8.873, 11.626], [4.79, 6.969, 11.221], [10.489, 1.35, 7.292], [3.357, 1.663, 6.012], [2.304, 5.476, 10.185], [8.288, 2.269, 6.373], [3.62, 1.357, 15.076], [3.752, 6.268, 10.131], [2.915, 3.187, 16.964], [7.645, 7.844, 10.268], [9.252, 4.658, 5.522], [2.946, 2.609, 7.293], [0.332, 9.541, 5.861], [4.33, 6.217, 12.609], [2.288, 4.052, 7.622], [7.985, 3.82, 6.054], [8.599, 2.178, 9.008], [7.726, 2.62, 10.266], [4.647, 9.438, 7.093], [2.788, 10.232, 9.167], [0.233, 6.815, 5.839], [1.908, 10.267, 7.811], [6.268, 4.406, 8.297], [8.918, 1.454, 7.611], [4.84, 5.424, 5.69], [3.058, 1.643, 16.682], [10.433, 8.205, 8.088], [2.099, 7.648, 12.408], [6.631, 3.74, 9.751], [7.622, 9.087, 7.368], [9.084, 7.062, 10.139], [4.16, 0.255, 6.24], [5.475, 5.844, 8.264], [9.93, 2.057, 11.972], [4.175, 7.852, 6.846], [10.364, 5.351, 6.478], [8.543, 8.26, 6.315], [1.026, 4.237, 6.62], [2.684, 6.172, 12.857], [3.534, 3.826, 14.432], [4.233, 2.712, 5.096], [7.028, 1.336, 10.981], [5.255, 3.833, 5.711], [7.418, 6.484, 14.519], [6.928, 0.313, 24.91], [1.439, 2.08, 20.801], [6.931, 3.813, 24.92], [1.676, 0.311, 24.911], [0.618, 0.2, 21.253], [2.972, 9.054, 24.542], [8.966, 2.662, 15.828], [1.745, 7.861, 17.667], [9.698, 2.061, 23.151], [8.32, 6.527, 20.168], [10.425, 0.686, 14.983], [8.323, 1.961, 18.801], [9.369, 7.313, 24.963], [6.976, 5.56, 22.959], [6.66, 5.559, 20.782], [2.442, 7.245, 19.632], [6.973, 9.063, 22.953], [9.96, 5.408, 20.678], [3.261, 1.865, 20.247], [5.551, 5.967, 15.981], [0.296, 7.211, 21.315], [6.977, 2.069, 22.957], [3.649, 8.418, 17.633], [2.011, 4.634, 15.806], [1.724, 5.557, 22.959], [2.975, 2.057, 24.544], [6.928, 7.314, 24.912], [7.059, 9.367, 20.848], [0.779, 9.266, 19.064], [8.224, 9.06, 24.537], [4.444, 9.056, 23.151], [0.31, 0.311, 23.437], [8.225, 2.059, 24.541], [8.346, 0.495, 20.928], [8.225, 5.56, 24.544], [2.973, 5.555, 24.546], [0.31, 7.31, 23.438], [4.118, 7.307, 24.969], [7.282, 2.304, 20.86], [4.123, 3.805, 24.971], [1.601, 0.893, 16.797], [5.559, 7.307, 23.441], [8.39, 9.006, 19.314], [4.447, 5.557, 23.158], [9.765, 0.236, 19.33], [1.676, 7.307, 24.914], [0.313, 3.81, 23.441], [4.061, 0.784, 17.583], [1.598, 8.747, 20.789], [9.369, 0.307, 24.962], [9.696, 9.061, 23.145], [3.476, 9.422, 20.389], [4.117, 0.302, 24.964], [1.727, 2.067, 22.958], [8.293, 4.08, 20.853], [0.522, 3.822, 21.327], [5.802, 3.776, 21.272], [7.742, 7.41, 18.25], [5.564, 3.809, 23.445], [6.012, 6.44, 18.971], [4.454, 0.513, 19.552], [5.778, 0.417, 21.296], [4.449, 2.06, 23.157], [1.723, 9.058, 22.955], [9.372, 3.808, 24.965], [5.558, 0.307, 23.439], [0.421, 1.801, 19.207], [4.399, 7.778, 19.297], [1.68, 3.81, 24.919], [2.15, 6.071, 17.126], [9.697, 5.56, 23.155], [5.808, 9.27, 19.25], [1.005, 9.106, 16.071], [4.106, 2.509, 14.05], [6.034, 1.853, 19.203], [5.622, 2.448, 14.158], [2.126, 5.918, 14.309], [8.278, 5.527, 17.378], [9.593, 2.519, 13.503], [9.989, 7.171, 17.671], [6.648, 3.239, 17.287], [10.439, 5.043, 16.219], [10.351, 4.986, 18.765], [6.973, 8.042, 16.499], [0.452, -0.013, 16.317], [9.783, 0.036, 17.263], [5.455, 8.176, 14.604], [7.219, 0.09, 13.362], [9.826, 5.63, 17.456], [3.602, 2.076, 12.624], [6.295, 7.135, 15.334], [5.787, 7.401, 21.316], [6.93, 0.73, 17.062], [7.027, 1.944, 17.945], [10.101, 2.283, 14.941], [5.932, -0.139, 15.149], [7.111, 4.27, 15.305]]}, "notes_on_the_results": {"known_limit": "Where our DFT code holds a lanthanide's 4f shell in the core, it uses pslibrary's PAW files with an added f projector. That projector was set by agreement with VASP, so a repeat in VASP isn't wholly independent. "}, "run_times": ["melt and quench of 2 cells with the learned potential PET-MAD, 64 runs (170 atoms): 2,153 to 7,219 s each on 4 vCPUs (AMD EPYC, Intel Xeon).", "r²SCAN relaxation in our DFT code, 128 runs (170 atoms): 154 to 1,458 s each on 16 vCPUs (AMD EPYC, Intel Xeon).", "HSE06 single point in our DFT code, 4 runs (170 atoms): 589 to 889 s each on 16 vCPUs (AMD EPYC, Intel Xeon)."]}